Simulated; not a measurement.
{"formula": "Gd3ONS2", "space_group": "C2/m", "property": "relaxed structure and formation energy", "method": {"name": "r²SCAN", "program": "dft", "known_error": "On compounds other than oxides and halides in our tests, it missed measured formation enthalpies by 0.06 eV per atom and volumes by 1.6% on average. Its competing phases and elements may have used any of our builds. Put on one zero, their energies agreed within 0.13 meV per atom in nine of ten, but about one magnetic run in fifty ended in another state."}, "notes": ["A learned potential took the relaxation's first steps, and DFT finished it. No distortion of lower symmetry was looked for, except any that an order of spins or orbitals brings, so the crystal may be unstable against one.", "The hull is built from a list of measured and predicted phases of these elements, in the same method. Most of those were relaxed by a learned potential and then loosely by DFT, which in a few left the potential's cell as it was.", "A label such as Gd1 counts that element's sites, in the structure's order.", "Our list of phases has no other structure of this formula, so none was compared.", "Its gap is called direct or indirect in the zone of the magnetic cell, which is twice as large as the crystal's primitive cell and folds its bands.", "The gap in r²SCAN is typically 20 to 30% too narrow, by our tests.", "r²SCAN can choose the wrong magnetic order, or give one to a crystal that really has none."], "caution": "Some of these results are doubtful; see the notes after them.", "structure": {"cell": {"a": 15.258, "b": 3.878, "c": 9.627, "beta": 99.11}, "sites": [["Gd", "4i", 0.0504, 0, 0.2655], ["Gd", "4i", 0.1982, 0, 0.6714], ["Gd", "4i", 0.3878, 0, 0.0533], ["O", "4i", 0.4619, 0, 0.8599], ["N", "4i", 0.097, 0, 0.8068], ["S", "4i", 0.2138, 0, 0.1527], ["S", "4i", 0.3662, 0, 0.5278]], "relaxed_in": "r²SCAN", "before_relaxation": {"source": "a calculated one, made by putting other elements into a structure from the Materials Project or the Crystallography Open Database and relaxing it with the learned potential PET-OMat", "space_group": "C2/m", "cell": {"a": 15.324, "b": 3.896, "c": 9.653, "beta": 99.59}, "sites": [["Gd", "4i", 0.0515, 0, 0.2656], ["Gd", "4i", 0.1977, 0, 0.6713], ["Gd", "4i", 0.3877, 0, 0.0537], ["O", "4i", 0.4613, 0, 0.8595], ["N", "4i", 0.0964, 0, 0.8062], ["S", "4i", 0.2145, 0, 0.1533], ["S", "4i", 0.3639, 0, 0.529]]}}, "values": {"formation_energy_eV_per_atom": -2.608, "energy_above_hull_meV_per_atom": 5, "cohesive_energy_eV_per_atom": 6.27, "band_gap_eV": 2.33, "gap_is_direct": false, "least_direct_gap_eV": 2.39, "density_g_per_cm3": 6.68, "volume_Å3_per_atom": 20.09, "magnetic_order": "antiferromagnetic", "kind_of_order_is_decided_in_this_method": false, "net_moment_μB_per_formula_unit": 0.0, "dimensions_of_bonding": 3, "is_polar": false, "nearest_neighbours_Å": {"Gd–N": 2.17, "Gd–O": 2.28, "Gd–S": 2.78}, "neighbours": {"Gd1": "1 N at 2.25 Å, 2 O at 2.28 Å and 3 S (1 at 2.87 and 2 at 2.92 Å)", "Gd2": "1 N at 2.17 Å and 5 S (2 at 2.78, 2 at 2.79 and 1 at 3.10 Å) [GdNS₅ octahedron, uneven bonds, angles 85 to 102°]", "Gd3": "2 O at 2.31 and 2.33 Å, 2 N at 2.35 Å and 3 S (1 at 2.96 and 2 at 3.02 Å)", "O": "4 Gd (2 at 2.28, 1 at 2.31 and 1 at 2.33 Å)", "N": "4 Gd (1 at 2.17, 1 at 2.25 and 2 at 2.35 Å)", "S1": "6 Gd at 2.78 to 3.02 Å", "S2": "5 Gd (2 at 2.79, 2 at 2.92 and 1 at 3.10 Å)"}, "shortest_distances_of_other_pairs_Å": {"Gd–Gd": 3.53}, "lowest_mixture_of_other_formulas": [{"formula": "Gd4N2S3", "space_group": "C2/m", "share_of_atoms": 0.643, "formation_energy_eV_per_atom": -2.164, "structure_is_by_analogy": true}, {"formula": "Gd2O2S", "space_group": "P-3m1", "share_of_atoms": 0.357, "formation_energy_eV_per_atom": -3.422, "structure_is_from": "the Materials Project"}], "energy_above_that_mixture_meV_per_atom": 5}, "notes_on_the_results": {"notes": ["Through its 2 O, 1 N and 3 S, Gd1 shares edges with 9 Gd, and corners with 4 Gd (Gd–N/S–Gd 126 to 177°). Through its 1 N and 5 S, Gd2 shares edges with 10 Gd, and corners with 5 Gd (Gd–N/S–Gd 126 to 176°). Through its 2 O, 2 N and 3 S, Gd3 shares edges with 12 Gd, and corners with 3 Gd.", "The formation energy is relative to ferromagnetic hcp Gd, O₂ molecules, N₂ molecules and orthorhombic S₈.", "The magnetic order is undecided, since the lowest states are too close to rank with confidence."]}, "run_times": {"relaxation_and_ground_state": ["r²SCAN single point, 19 runs (14 atoms, spin-polarised): from 21 s to 46 s (both of those: 36 k-points, light settings) on 4 vCPUs (Intel Xeon), summing to 11 min.", "r²SCAN single point, 30 runs (spin-polarised): from 6 s (28 atoms, 18 k-points, light settings) to 47 s (14 atoms, 160 k-points) on 16 vCPUs, summing to 8.7 min.", "r²SCAN relaxation (14 atoms, 36 k-points, spin-polarised, 6 steps): 27 s on 16 vCPUs (Intel Xeon).", "r²SCAN single point with band energies, 3 runs (28 atoms, 80 k-points, spin-polarised): from 24 s (bands at 22 k-points) to 1.8 min (bands at 62 k-points) on 16 vCPUs, summing to 3.6 min.", "Together these used 4.2 vCPU-hours."]}}